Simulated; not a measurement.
{"formula": "Zr5Ir6In", "space_group": "Immm", "property": "Bader charges", "method": {"name": "r²SCAN, with Bader's analysis of the density", "program": "our DFT code", "known_error": "In our tests on over 100 crystals, our DFT code's and VASP's mean charges of an element differed by 0.01 e in the median, and by about 0.3 e at most, in perchlorates, where our DFT code's match a calculation with all the electrons."}, "notes": ["Sites are numbered by element in the order of the structure's list, and are given only where an element's atoms differ by 0.05 e or more.", "A Bader charge is not an oxidation state: in a salt it's usually smaller, and in an alloy it also counts how the atoms share the space.", "Our own script averages the atoms' charges, and gives any maximum of the density on a bond between two like atoms of a non-metal or metalloid to those atoms.", "Electrons between the atoms, as in an electride, count as an atom's unless the density has a maximum there.", "The values leave out spin–orbit coupling."], "structure": {"cell": {"a": 4.376, "b": 7.321, "c": 13.118}, "sites": [["Zr", "2a", 0, 0, 0], ["Zr", "4i", 0, 0, 0.3329], ["Zr", "4j", 0.5, 0, 0.1601], ["Ir", "4h", 0, 0.2435, 0.5], ["Ir", "8l", 0, 0.255, 0.169], ["In", "2d", 0.5, 0, 0.5]], "relaxed_in": "r²SCAN", "starting_structure": "a calculated one from the Alexandria database"}, "values": {"mean_charges_e": {"Zr": 1.72, "Ir": -1.53, "In": 0.58}, "charges_of_unlike_sites_e": {"Zr1": 1.62, "Zr2": 1.77, "Zr3": 1.71}, "mean_basin_volumes_Å3": {"Zr": 12.4, "Ir": 22.2, "In": 14.9}}, "ground_state": {"method": "r²SCAN", "program": "our DFT code", "energy_above_hull_meV_per_atom": 73, "magnetic_order": "none"}, "run_times": {"this_property": ["Our DFT code, r²SCAN single point with Bader charges (12 atoms, 480 k-points): 26 s on 16 vCPUs (Intel Xeon)."]}}